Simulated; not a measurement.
{"formula": "Li2RaMnV2O8", "space_group": "P-3", "property": "effective masses", "method": {"name": "r²SCAN+U without spin–orbit coupling or phonons, as the bare bands' conductivity masses, averaged over each edge's carriers at 300 K", "program": "The DFT code and BoltzTraP2 26.3.1"}, "notes": ["A carrier's mass is the harmonic mean over directions.", "The distance to the next band is the least at one k-point, among the states within 0.1 eV of the edge.", "The masses are averaged over magnetic domains.", "The moments are held in their order, which a real crystal may have lost at 300 K. Another order, even of nearly the same energy, can halve or double a heavy mass.", "These masses can depend strongly on the U, and with the same U two codes differed by a quarter in one of our tests. Real carriers in such a crystal may hop as small polarons, which are left out.", "The remaining notes are on the crystal's structure and ground state.", "Nearly all the compounds of Ra from which the hull is built are copies of like elements' compounds, so a missing competing phase is likelier than usual.", "In our tests on oxides of divalent Mn or Ni, the gap in r²SCAN with a U was mostly too narrow, by up to 1.8 eV.", "r²SCAN+U can choose the wrong magnetic order, or give one to a crystal that really has none."], "caution": "Some of these results are doubtful; see the notes after them.", "values": {"electron_mass_mₑ": 11, "electron_masses_by_direction_mₑ": {"in the ab plane": 8.9, "along c": 20}, "electron_density_of_states_mass_mₑ": 11, "effective_density_of_conduction_states_at_300_K_per_cm3": 9.4e+20, "distance_to_the_next_conduction_band_of_its_spin_eV": 0.01, "hole_mass_mₑ": 12, "hole_masses_by_direction_mₑ": {"in the ab plane": 11, "along c": 17}, "hole_density_of_states_mass_mₑ": 9.2, "effective_density_of_valence_states_at_300_K_per_cm3": 7e+20, "distance_to_the_next_valence_band_of_its_spin_eV": 0.0}, "structure": {"cell": {"a": 5.295, "c": 7.346}, "sites": [["Li", "2d", "1/3", "2/3", 0.2618], ["Ra", "1a", 0, 0, 0], ["Mn", "1b", 0, 0, 0.5], ["V", "2d", "1/3", "2/3", 0.7483], ["O", "2d", "1/3", "2/3", 0.9793], ["O", "6g", 0.0351, 0.3426, 0.6809]], "relaxed_in": "r²SCAN+U (U = 1.7 eV on Mn and 1 eV on V)", "starting_structure": "a guess, made by putting other elements into another crystal's structure, with its cell estimated from like compounds, by learned potentials and a fit to DFT's volumes"}, "ground_state": {"method": "r²SCAN+U", "program": "dft", "energy_above_hull_meV_per_atom": 1, "magnetic_order": "antiferromagnetic", "kind_of_order_is_decided_in_this_method": false}, "notes_on_the_results": {"notes": ["The magnetic cell is twice as large as the crystal's primitive cell. That folds the bands, so the next band can be the same one, brought from another wavevector.", "The remaining notes are on the crystal's structure and ground state.", "The magnetic order is undecided, since the lowest states are too close to rank with confidence.", "The gap depends on the order: in r²SCAN+U and on the same k-points, another state, with a net moment of 5.0 μB per formula unit, has a gap that is 0.13 eV narrower."], "on_the_method": {"known_error": "We have no test on magnets or on bands as narrow as its electrons' and holes', whose masses depend strongly on the functional and the U, and whose real carriers often hop as small polarons."}}, "run_times": {"this_property": ["r²SCAN+U single point with band energies, 6 runs (28 atoms, 96 k-points, spin-polarised): from 72 s (bands at 53 k-points) to 4.9 min (bands at 303 k-points) on 16 vCPUs, summing to 18 min.", "BoltzTraP2, band interpolation and Boltzmann transport (28 atoms, 20 bands, 390 irreducible k-points): 8 s on 4 vCPUs (AMD EPYC).", "Together these used 4.8 vCPU-hours."]}}